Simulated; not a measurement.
{"formula": "Na2Ba6Cr2Ru2O17", "space_group": "P6_3/mmc", "property": "band gap and magnetic moments under pressure", "method": {"name": "r²SCAN, from cells of slightly less and more volume with the shape and atoms relaxed, at 0 K", "program": "dft", "known_error": "In our tests of r²SCAN on nine mostly stiff crystals without moments, the gap's dE/d ln V was on average 1.0 eV from the measured one and its dE/dP 7 meV per GPa, though a soft crystal's error per GPa can be many times that, and those tests say nothing of a magnet's slopes."}, "notes": ["The remaining notes are on the crystal's structure and ground state.", "r²SCAN can choose the wrong magnetic order, or give one to a crystal that really has none."], "caution": "Some of these results are doubtful; see the notes after them.", "structure": {"cell": {"a": 5.836, "c": 29.645}, "sites": [["Na", "4e", 0, 0, 0.1244], ["Ba", "2a", 0, 0, 0], ["Ba", "2b", 0, 0, 0.25], ["Ba", "4f", "1/3", "2/3", 0.0928], ["Ba", "4f", "1/3", "2/3", 0.6789], ["Cr", "4f", "1/3", "2/3", 0.5523], ["Ru", "4f", "1/3", "2/3", 0.2046], ["O", "4f", "1/3", "2/3", 0.0042], ["O", "6h", 0.4875, -0.025, 0.25], ["O", "12k", 0.1774, 0.3548, 0.1702], ["O", "12k", 0.1764, 0.3528, 0.5732]], "relaxed_in": "r²SCAN", "starting_structure": "a measured one from the Crystallography Open Database"}, "values": {"gap_slope_with_pressure_meV_per_GPa": -2.0, "gap_slope_with_log_volume_eV": 0.16, "least_direct_gap_slope_with_log_volume_eV": 0.14, "log_moment_slope_with_log_volume": 0.29, "hydrostatic_bulk_modulus_GPa": 79.6}, "ground_state": {"method": "r²SCAN", "program": "dft", "energy_above_hull_meV_per_atom": 0, "band_gap_eV": 0.37, "magnetic_order": "antiferromagnetic"}, "notes_on_the_results": {"notes": ["With 1% less and more volume (steps of 0.01 in ln V), and the shape and atoms relaxed, in the same magnetic order, the pressure changes by +0.81 and −0.78 GPa, which is a bulk modulus of 79.6 GPa. Each 1% of volume changes a by 0.36% and c by 0.28%.", "The r²SCAN gap changes by −2 meV when squeezed and by +1 meV when stretched, so dE/d ln V is 0.16 eV and dE/dP is −2.0 meV per GPa.", "The least direct gap changes by −2 meV when squeezed and by +1 meV when stretched, so its dE/d ln V is 0.14 eV and its dE/dP is −1.7 meV per GPa.", "The integral of the spin density's size, which is 0.28 μB per atom, changes by −0.30% when squeezed and by +0.28% when stretched, so d ln m/d ln V is 0.29.", "A slope of under 1 eV in the volume is within the method's error, so even its sign is unsure.", "The remaining notes are on the crystal's structure and ground state.", "In its magnetic order, a distortion shifts atoms by up to 0.05 Å, which is averaged out in the structure that is given.", "Without a U, the gap in r²SCAN of a compound with moments on an open d shell can be several times too narrow.", "The ground state leaves out spin–orbit coupling, which is strong on Ru, and can change or remove the moments, and with them the order and any gap."]}, "run_times": {"this_property": ["r²SCAN relaxation in a fixed cell, 6 runs (116 atoms, 24 k-points, spin-polarised): from 84 s (2 steps) to 9.7 min (7 steps) on 16 vCPUs, summing to 29 min.", "r²SCAN single point with band energies, 3 runs (116 atoms, 24 k-points, bands at 35 k-points, spin-polarised): 2.8 to 4.8 min each on 16 vCPUs, summing to 12 min.", "Together these used 11 vCPU-hours."]}}